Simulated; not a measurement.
{"material": "F-43m ScPdSb(100) on P4₂/ncm AuBr(001)", "family": "junctions of semiconductors and insulators", "design": {"substrate": "AuBr", "film": "ScPdSb", "fit": 1}, "method": "One abrupt interface between two stoichiometric slabs in vacuum, at 0 K, with the film strained to the substrate. Indices are on the axes of each space group's standard setting. Each crystal was relaxed beforehand in r²SCAN+rVV10 in VASP. The learned potential PET-MAD ranked its faces and endings, and with D3 chose the arrangement, and but for magnetic metals and some other magnets set the film's thinning and inner displacements and each slab's far face, which DFT holds as they are. r²SCAN+rVV10 in our DFT code (PAW, 480 eV, dipole correction) relaxed up to 6 Å on each side of the interface, and the same atoms of each slab alone, for up to three pairs of endings. The values are those of the pair with the highest work of separation less the cost of its two cuts, which is the potential's less what the bare slabs gain in DFT. Band edges are those of the unstrained bulk crystals in HSE06, plus any spin–orbit shift from r²SCAN in VASP, lined up by the atoms' potentials in each slab's middle, and followed to the interface along any field there.", "check_against_measurements": {"summary": "The valence offsets were compared with published measurements on 103 pairs, whatever face was measured, and the conduction offsets on 40, many of them derived from measured gaps. They were 0.91 and 0.93 eV off (root mean square). Half of the valence offsets were within 0.38 eV, but 19 missed by over 1 eV, and the worst by 3.9 eV. Sorted afterwards, those with a face that is said to be made neutral by a partly filled plane, or with a warning of a field, did no better than predicting no change, and those with a gap of over 6 eV were about 1.2 eV off. The work and the dipole are unchecked. About a fifth of the library was added after this comparison: most of its magnets, ordered alloys and semimetals, every crystal of over 24 atoms, and those with Pr, Nd or a noble gas.", "properties": {"valence offset": {"bar": "missed, with a mean error in a change of 0.92 eV, against a bar of 0.35 and 1.76 for predicting no change", "least_change_taken_as_resolved": "0.95 eV"}, "conduction offset": {"bar": "missed, with a mean error in a change of 0.70 eV, against a bar of 0.35 and 1.42 for predicting no change", "least_change_taken_as_resolved": "0.95 eV"}}}, "known_limit": "Our DFT code often warns that a k-mesh, which is shifted off Γ, lacks the crystal's symmetry. For 107 bulk crystals with that warning, the HSE06 gaps were within 0.1 eV of VASP's. Its effect on the slabs is untested.", "warnings": ["Nothing tests how far the two crystals would react in time, or whether this interface could be grown. Other faces, endings or oxygen contents can give very different values."], "caution": "Some of these results are doubtful; see the notes after them.", "substrate": {"formula": "AuBr", "space_group": "P4_2/ncm", "lattice_lengths_A": [4.184, 4.184, 12.564], "face": "(001)", "cells_in_the_ending": 1, "outer_planes_before_relaxing": "Br, Au₂ at 2.0 Å", "on_the_relaxed_bare_face": "each element's outermost atom lies at a depth of 0.0 Å for Br and 2.0 Å for Au", "hse06_gap_eV": 2.5, "r2scan_rvv10_gap_without_spin_orbit_coupling_eV": 1.82, "spin_orbit_coupling_included": true, "bare_ionisation_energy_eV": 5.8, "bare_electron_affinity_eV": 3.3}, "film": {"formula": "ScPdSb", "space_group": "F-43m", "lattice_lengths_A": [6.328, 6.328, 6.328], "face": "(100)", "cells_in_the_ending": 2, "outer_planes_before_relaxing": "Pd, Sc₂Sb₂ at 1.6 Å", "on_the_relaxed_bare_face": "each element's outermost atom lies at a depth of 0.0 Å for Pd, 0.8 Å for Sb and 1.0 Å for Sc", "note": "The lattice lengths are the unstrained crystal's, and the bare levels the strained film's.", "hse06_gap_eV": 0.4, "r2scan_rvv10_gap_without_spin_orbit_coupling_eV": 0.33, "spin_orbit_coupling_included": true, "bare_ionisation_energy_eV": 3.96, "bare_electron_affinity_eV": 3.56}, "fit": "4 cells of ScPdSb(100) on 5 of AuBr(001), with [011] along [120], in 87.5 Å² and 144 atoms; the film is strained by +4.5% and +4.5% in the plane and −4.1% along its normal", "values": {"valence_offset_eV": 1.9, "conduction_offset_eV": -0.2, "work_of_separation_J_per_m2": 0.37, "shortest_distance_across_A": 2.91, "interface_dipole_eV": 0.05, "alignment": "straddling (type I), with the lower conduction edge in ScPdSb and the higher valence edge in ScPdSb"}, "standard_errors": {}, "definitions": {"valence_offset_eV": "The film's valence edge less the substrate's.", "conduction_offset_eV": "The film's conduction edge less the substrate's.", "work_of_separation_J_per_m2": "The energy to part the interface into two relaxed slabs, with the film still strained.", "shortest_distance_across_A": "The shortest distance between an atom of the substrate and one of the film.", "interface_dipole_eV": "How far joining raises the film's levels against the substrate's, from where a common vacuum level puts them."}, "search": ["the learned potential PET-MAD, with D3's dispersion, relaxed 32 placings, and has a work of separation of 0.54 J/m² for this one", "AuBr ends, before relaxing and in one cell of its face, in Br, Au₂ at 2.0 Å", "ScPdSb(100) is made neutral by a partly filled outer plane, and ends, before relaxing and in 2 cells of its face, in Pd, Sc₂Sb₂ at 1.6 Å"], "other_endings": [], "bonding": "shortest distance across 2.91 Å (Pd–Br, the film's atom first); contacts within 1.17 times their covalent radii and 0.7 Å of both atoms' shortest: Pd–Br 4.6 per nm² at 2.91–2.97 Å, Sc–Br 2.3 per nm² at 3.23–3.24 Å", "structure": {"cell_A": [[4.184, 8.367, 0.0], [-8.367, 4.184, 0.0], [0.0, 0.0, 51.84]], "symbols": "Br Au Au Br Br Au Au Br Br Au Au Br Br Au Au Br Br Au Au Br Br Au Au Br Br Au Au Br Br Au Au Br Br Au Au Br Br Au Au Br Br Au Au Br Br Au Au Br Br Au Au Br Br Au Au Br Br Au Au Br Pd Sc Sb Sc Sb Pd Pd Sc Sb Sc Sb Pd Pd Sc Sb Sc Sb Pd Pd Sc Sb Sc Sb Pd Pd Sc Sb Sc Sb Pd Pd Sc Sb Sc Sb Pd Pd Sc Sb Sc Sb Pd Pd Sc Sb Sc Sb Pd Pd Sc Sb Sc Sb Pd Pd Sc Sb Sc Sb Pd Pd Sc Sb Sc Sb Pd Pd Sc Sb Sc Sb Pd Pd Sc Sb Sc Sb Pd Pd Sc Sb Sc Sb Pd", "substrate_atoms": 60, "positions_from_the_learned_potential_A": [[-4.18, 6.27, 6.55], [-3.14, 5.22, 8.54], [-1.04, 7.31, 8.54], [-2.09, 4.18, 10.53], [-4.18, 6.28, 12.83], [-1.05, 5.23, 14.82], [-3.14, 7.32, 14.82], [-2.09, 4.18, 16.8], [-4.1, 6.18, 19.0], [-3.0, 5.18, 21.05], [-1.11, 7.38, 21.03], [-1.83, 4.28, 23.34], [-4.18, 10.46, 6.55], [-3.14, 9.41, 8.54], [-5.23, 3.13, 8.54], [-2.09, 8.36, 10.53], [-4.18, 10.46, 12.83], [-1.05, 9.41, 14.82], [-3.14, 11.5, 14.82], [-2.09, 8.37, 16.8], [-4.27, 10.57, 19.01], [-3.18, 9.54, 20.95], [-5.16, 3.2, 21.11], [-2.17, 8.6, 23.01], [0.0, 2.09, 6.55], [-7.32, 5.22, 8.54], [-5.23, 7.31, 8.54], [-6.27, 4.18, 10.53], [0.0, 2.09, 12.83], [-5.23, 5.23, 14.82], [1.05, 3.14, 14.82], [-6.28, 4.18, 16.8], [-0.08, 2.1, 19.18], [-7.37, 5.19, 21.12], [-5.15, 7.21, 20.95], [-6.26, 4.19, 23.13], [0.0, 6.27, 6.55], [1.05, 5.22, 8.54], [3.14, 7.31, 8.54], [-6.27, 8.36, 10.53], [0.0, 6.28, 12.83], [-5.23, 9.41, 14.82], [1.05, 7.32, 14.82], [2.09, 4.18, 16.8], [0.02, 6.27, 19.14], [1.16, 5.17, 21.04], [3.03, 7.38, 21.07], [-6.16, 8.14, 23.03], [0.0, 10.46, 6.55], [1.05, 9.41, 8.54], [-1.04, 3.13, 8.54], [2.09, 8.36, 10.53], [-4.18, 2.09, 12.83], [-1.05, 1.05, 14.82], [-3.14, 3.14, 14.82], [2.09, 8.37, 16.8], [-4.1, 2.09, 19.17], [1.02, 9.42, 21.23], [-1.0, 3.15, 21.24], [1.87, 8.31, 23.33], [1.04, 3.16, 45.29], [-1.18, 4.28, 44.28], [2.15, 5.38, 44.47], [-5.1, 6.24, 44.29], [-2.16, 7.22, 44.47], [-6.27, 4.21, 42.84], [-4.18, 8.39, 42.84], [0.0, 1.07, 41.38], [-5.23, 6.3, 41.34], [2.1, 5.26, 41.38], [-3.13, 10.48, 41.34], [1.06, 3.16, 39.86], [-3.13, 5.26, 39.86], [-3.13, 10.49, 38.34], [2.1, 5.26, 38.34], [-5.22, 6.3, 38.34], [-2.08, 7.35, 38.34], [-6.26, 4.21, 36.82], [-4.17, 8.39, 36.82], [0.01, 1.07, 35.31], [-5.22, 6.3, 35.31], [2.1, 5.26, 35.31], [-1.03, 4.21, 35.31], [1.06, 3.16, 33.79], [-3.13, 5.26, 33.79], [-3.13, 10.49, 32.27], [2.1, 5.26, 32.27], [-5.22, 6.3, 32.27], [-2.08, 7.35, 32.27], [-6.26, 4.21, 30.75], [-4.17, 8.39, 30.75], [-2.09, 7.32, 29.26], [-5.21, 6.3, 29.26], [-4.18, 3.14, 29.25], [-3.12, 10.49, 29.26], [1.08, 3.21, 27.75], [-3.13, 5.22, 27.75], [-3.07, 10.6, 26.27], [2.1, 5.33, 26.23], [-5.26, 6.17, 26.26], [0.11, 1.09, 26.2], [-4.17, 8.4, 24.95], [-1.05, 9.44, 45.29], [-3.27, 10.55, 44.28], [-4.12, 3.29, 44.47], [1.17, 8.33, 44.29], [-0.06, 0.94, 44.47], [0.01, 6.3, 42.84], [-2.09, 2.12, 42.84], [-2.09, 7.34, 41.38], [1.05, 8.39, 41.34], [-4.17, 3.17, 41.38], [-1.04, 4.21, 41.34], [-1.03, 9.44, 39.86], [3.15, 7.35, 39.86], [-1.03, 4.21, 38.34], [-4.17, 3.16, 38.34], [1.06, 8.39, 38.34], [0.01, 1.07, 38.34], [0.01, 6.3, 36.82], [-2.08, 2.12, 36.82], [-2.08, 7.35, 35.31], [1.06, 8.39, 35.31], [-4.17, 3.16, 35.31], [-3.13, 10.49, 35.31], [-1.03, 9.44, 33.79], [3.15, 7.35, 33.79], [-1.03, 4.21, 32.27], [-4.17, 3.16, 32.27], [1.06, 8.39, 32.27], [0.01, 1.07, 32.27], [0.01, 6.3, 30.75], [-2.08, 2.12, 30.75], [0.03, 1.1, 29.24], [1.06, 8.4, 29.25], [2.12, 5.29, 29.25], [-1.03, 4.21, 29.25], [-1.05, 9.4, 27.76], [3.17, 7.39, 27.76], [-0.97, 4.32, 26.21], [-4.26, 3.15, 26.21], [1.01, 8.3, 26.21], [-2.05, 7.29, 26.23], [-2.07, 2.12, 25.02]], "relaxed_positions_A": [[-4.18, 6.27, 6.55], [-3.14, 5.22, 8.54], [-1.04, 7.31, 8.54], [-2.09, 4.18, 10.53], [-4.18, 6.28, 12.83], [-1.05, 5.23, 14.82], [-3.14, 7.32, 14.82], [-2.09, 4.18, 16.8], [-4.11, 6.17, 19.02], [-3.02, 5.24, 21.09], [-1.08, 7.4, 20.93], [-1.92, 4.3, 23.2], [-4.18, 10.46, 6.55], [-3.14, 9.41, 8.54], [-5.23, 3.13, 8.54], [-2.09, 8.36, 10.53], [-4.18, 10.46, 12.83], [-1.05, 9.41, 14.82], [-3.14, 11.5, 14.82], [-2.09, 8.37, 16.8], [-4.24, 10.58, 19.03], [-3.13, 9.49, 20.93], [-5.16, 3.21, 21.15], [-2.18, 8.42, 22.96], [0.0, 2.09, 6.55], [-7.32, 5.22, 8.54], [-5.23, 7.31, 8.54], [-6.27, 4.18, 10.53], [0.0, 2.09, 12.83], [-5.23, 5.23, 14.82], [1.05, 3.14, 14.82], [-6.28, 4.18, 16.8], [-0.06, 2.04, 19.16], [-7.36, 5.16, 21.15], [-5.21, 7.25, 20.94], [-6.26, 4.19, 23.17], [0.0, 6.27, 6.55], [1.05, 5.22, 8.54], [3.14, 7.31, 8.54], [-6.27, 8.36, 10.53], [0.0, 6.28, 12.83], [-5.23, 9.41, 14.82], [1.05, 7.32, 14.82], [2.09, 4.18, 16.8], [0.01, 6.27, 19.01], [1.11, 5.15, 20.93], [3.05, 7.32, 21.1], [-6.14, 8.33, 22.97], [0.0, 10.46, 6.55], [1.05, 9.41, 8.54], [-1.04, 3.13, 8.54], [2.09, 8.36, 10.53], [-4.18, 2.09, 12.83], [-1.05, 1.05, 14.82], [-3.14, 3.14, 14.82], [2.09, 8.37, 16.8], [-4.11, 2.15, 19.16], [1.04, 9.4, 21.16], [-1.01, 3.16, 21.16], [1.96, 8.29, 23.2], [1.05, 3.17, 45.34], [-1.17, 4.28, 44.33], [2.16, 5.38, 44.52], [-5.09, 6.24, 44.34], [-2.15, 7.22, 44.52], [-6.26, 4.21, 42.89], [-4.17, 8.4, 42.89], [0.01, 1.07, 41.43], [-5.22, 6.3, 41.39], [2.11, 5.26, 41.43], [-3.12, 10.48, 41.39], [1.06, 3.17, 39.91], [-3.12, 5.26, 39.91], [-3.12, 10.49, 38.39], [2.11, 5.26, 38.39], [-5.21, 6.3, 38.39], [-2.07, 7.35, 38.39], [-6.26, 4.21, 36.87], [-4.17, 8.4, 36.87], [0.02, 1.07, 35.36], [-5.21, 6.3, 35.36], [2.11, 5.26, 35.36], [-1.03, 4.21, 35.36], [1.06, 3.17, 33.84], [-3.12, 5.26, 33.84], [-3.12, 10.49, 32.32], [2.11, 5.26, 32.32], [-5.21, 6.3, 32.32], [-2.07, 7.35, 32.32], [-6.26, 4.21, 30.8], [-4.17, 8.4, 30.8], [-2.08, 7.34, 29.28], [-5.21, 6.31, 29.3], [-4.17, 3.15, 29.28], [-3.12, 10.48, 29.3], [1.07, 3.18, 27.8], [-3.13, 5.23, 27.8], [-3.08, 10.58, 26.32], [2.01, 5.34, 26.23], [-5.25, 6.21, 26.32], [0.14, 1.06, 26.2], [-4.16, 8.39, 25.18], [-1.04, 9.44, 45.34], [-3.26, 10.55, 44.33], [-4.11, 3.29, 44.52], [1.18, 8.33, 44.34], [-0.06, 0.94, 44.52], [0.01, 6.3, 42.89], [-2.08, 2.12, 42.89], [-2.08, 7.34, 41.43], [1.06, 8.4, 41.39], [-4.17, 3.17, 41.43], [-1.03, 4.21, 41.39], [-1.03, 9.44, 39.91], [3.16, 7.35, 39.91], [-1.03, 4.21, 38.39], [-4.17, 3.17, 38.39], [1.06, 8.4, 38.39], [0.02, 1.07, 38.39], [0.02, 6.3, 36.87], [-2.07, 2.12, 36.87], [-2.07, 7.35, 35.36], [1.06, 8.4, 35.36], [-4.17, 3.17, 35.36], [-3.12, 10.49, 35.36], [-1.03, 9.44, 33.84], [3.16, 7.35, 33.84], [-1.03, 4.21, 32.32], [-4.17, 3.17, 32.32], [1.06, 8.4, 32.32], [0.02, 1.07, 32.32], [0.02, 6.3, 30.8], [-2.07, 2.12, 30.8], [0.02, 1.09, 29.28], [1.06, 8.4, 29.3], [2.12, 5.27, 29.28], [-1.03, 4.21, 29.3], [-1.03, 9.43, 27.8], [3.17, 7.38, 27.8], [-0.99, 4.26, 26.3], [-4.28, 3.18, 26.2], [1.03, 8.34, 26.3], [-1.98, 7.27, 26.23], [-2.07, 2.12, 25.12]], "largest_force_eV_per_A": 0.035}, "notes_on_the_results": {"warnings": ["In the slab of ScPdSb, the elements' potentials have shifted from the bulk's by amounts that differ by 0.38 eV, and their mean places its edges.", "ScPdSb's bare levels, and so the dipole, are those of its partly filled plane, and may be far from a real surface's. So may the line-up, where the crystals hardly bond.", "The calculated cell of AuBr differs in shape from its measured one by over 5%, so the fit and the strains may not be the real crystal's."]}, "run_times": ["structure search with the learned potential PET-MAD and D3 (144 atoms): 218 s on 16 vCPUs (AMD EPYC).", "r²SCAN+rVV10 potentials and edges of a bulk crystal in our DFT code, 2 runs (3 to 8 atoms): 5 to 10 s each on 16 vCPUs (AMD EPYC, Intel Xeon).", "HSE06 band edges of a bulk crystal in our DFT code, 2 runs (3 to 8 atoms): 9 s each on 16 vCPUs (AMD EPYC).", "r²SCAN+rVV10 relaxation of a slab in our DFT code, 3 runs (60 to 144 atoms): 42 to 350 s each on 16 vCPUs (AMD EPYC).", "r²SCAN+rVV10 single point of a slab in our DFT code, 3 runs (60 to 144 atoms): 38 to 142 s each on 16 vCPUs (AMD EPYC, Intel Xeon)."]}